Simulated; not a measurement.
{"formula": "CeBiOSe2", "space_group": "P4/nmm", "property": "magnetic ground state among collinear orders", "method": {"name": "r²SCAN", "program": "dft", "known_error": "On compounds of Ce, Yb and the actinides in our tests, it told rightly whether a magnet has a net moment or is an antiferromagnet in 29 of 41, and gave moments to 30 of 43 that have no magnetic order."}, "notes": ["The moments are spins alone, and a site's is that within a sphere whose radius is about 0.4 of its atom's shortest bond.", "The values with spin–orbit coupling rest on a further run, with no atom moved and the spins started along c. All the others leave it out. A small change in Ce's spin doesn't show that the coupling matters little.", "r²SCAN leaves the 4f electron of trivalent Ce at the Fermi level, which can make an insulator a metal. A partly filled 4f shell has several states in r²SCAN, and a calculation can end in one that is up to 0.1 eV per atom above the lowest.", "r²SCAN can give a metal moments that are too large, or that the real one lacks, and can choose the wrong order.", "The moment on Ce is the spin alone, without the orbital moment, which opposes the spin and is usually larger."], "caution": "Some of these results are doubtful; see the notes after them.", "values": {"magnetic_order": "antiferromagnetic", "kind_of_order_is_decided_in_this_method": false, "net_moment_μB_per_formula_unit": 0.0, "site_moments_μB": {"Ce": [0.8, -0.8]}, "with_spin_orbit": {"sizes_of_spin_moments_μB": {"Ce": 0.77}}, "without_it_on_the_same_k_points": {"sizes_of_spin_moments_μB": {"Ce": 0.81}}, "list_of_orders_from_another_structure_or_filling": [{"order": "spins opposed in 1/4 of the Ce–Ce pairs at 3.76 Å, half at 4.10 Å and 1/4 at 12.32 Å", "energy_meV_per_magnetic_atom": -116}, {"order": "the ground state's order (spins opposed in half of the Ce–Ce pairs at 3.76 Å, half at 4.10 Å and half at 12.32 Å)", "energy_meV_per_magnetic_atom": -88}, {"order": "spins opposed in all of the Ce–Ce pairs at 3.76 Å, none at 4.10 Å and all at 12.32 Å", "energy_meV_per_magnetic_atom": -16.8}, {"order": "spins opposed in none of the Ce–Ce pairs at 3.76 Å, none at 4.10 Å and all at 12.32 Å", "energy_meV_per_magnetic_atom": -0.1}, {"order": "parallel spins", "energy_meV_per_magnetic_atom": 0}]}, "structure": {"origin_choice": 2, "cell": {"a": 4.108, "c": 14.449}, "sites": [["Ce", "2c", 0.25, 0.25, 0.0826], ["Bi", "2c", 0.25, 0.25, 0.6297], ["O", "2a", 0.75, 0.25, 0], ["Se", "2c", 0.25, 0.25, 0.3934], ["Se", "2c", 0.25, 0.25, 0.8156]], "relaxed_in": "r²SCAN", "starting_structure": "a calculated one from the Alexandria database"}, "ground_state": {"method": "r²SCAN", "program": "dft", "energy_above_hull_meV_per_atom": 5}, "notes_on_the_results": {"notes": ["By their coarse meshes of k-points, the list's energies can be several meV off.", "The magnetic order is undecided, since the lowest states are too close to rank with confidence. One of them has a net moment of 0.9 μB per formula unit, and the values are for another. Spins are opposed in half of the Ce–Ce pairs at 3.76 Å and in half at 4.11 Å. The spins form (100) layers 2.1 Å apart, two up and two down.", "This is the lowest state found from 12 collinear starts. The list's distances and energies, per Ce, are from rougher runs with fewer k-points, on the structure to which parallel spins first relaxed. With the two compared states relaxed and with the full k-points, this state lies 0.6 meV per Ce below parallel spins. The order that is lowest in the list ends 5.2 meV per Ce above this one. The list leaves out further states, from +2.0 up.", "Parallel spins gain 157 meV per Ce on leaving the crystal's symmetry, under which the electrons share a degenerate level's orbitals equally. That comes from filling some of those orbitals rather than others, together with the distortion, and mostly from the filling if the atoms hardly move. The comparison of the orders allows for it.", "Spin–orbit coupling, which the search of orders leaves out, splits an f shell's levels by itself, so the real crystal may gain nothing by distorting.", "In its magnetic order, a distortion strains the crystal by up to 1.0%, which is averaged out in the structure that is given.", "The list is from before parallel spins gained 157 meV per Ce, so its differences hold much of that gain, and aren't couplings of the spins."]}}